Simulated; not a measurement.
{"formula": "Mg2Zn2Al", "space_group": "P4/mbm", "property": "optical response and colour of a metal", "method": {"name": "r²SCAN", "program": "dft", "known_error": "In our tests on 21 metals, its reflectance near 633 nm missed the measured one by 4 percentage points in the median, but by 19 to 28 in copper, TiN and AuAl₂, and in an earlier test by 38 in VN."}, "notes": ["The spectrum is that of independent particles, without local fields or spin–orbit coupling. The free electrons' damping isn't calculated, but taken as 0.1 eV. The transitions between bands are smeared by 0.1 eV, and their lifetimes, which would smooth peaks and dips, are left out.", "A reflectance is a flat surface's at normal incidence, and the colour is that of its mirror reflection in daylight. They and ε are means over polarisations. The film is free-standing and has that mean ε, and the sunlight is AM1.5G. The sphere is far smaller than the wavelength, and a value for a range is a mean over photon energy. The dip is the lowest clear local minimum from 390 to 750 nm, and its place is only rough.", "The lowest plasmon is taken as the first energy at which ε₁ rises through zero with an ε₂ under 2, or under 5 if that zero is sharp. The strongest peak of energy loss can lie far higher."], "values": {"unscreened_plasma_energy_of_free_electrons_eV": 7.71, "least_unscreened_plasma_energy_over_polarisations_eV": 7.26, "polarisation_of_plasmon_and_onset": "along c", "lowest_plasmon_eV": 2.04, "interband_onset_eV": null, "width_of_clear_window_above_plasmon_eV": 0.0, "reflectance_percent": {"450 nm": 77, "550 nm": 73, "633 nm": 79, "650 nm": 83}, "permittivity_at_633_nm": {"ε1": -26, "ε2": 15}, "dip_in_reflectance": {"wavelength_nm": 600, "reflectance_percent": 65}, "interband_ε2": {"0.5 eV": 68, "0.75 eV": 37, "1 eV": 55, "1.25 eV": 60, "1.5 eV": 27, "2 eV": 14, "3 eV": 9.5, "5 eV": 1.9}, "plasmonic_quality_−ε1/ε2_at_633_nm": 1.7, "colour_CIELAB": {"L*": 88, "a*": -1, "b*": -4, "C*": 4}, "sunlight_absorbed_by_an_opaque_piece_percent": 18, "daylight_through_a_10_nm_film_percent": 19, "width_of_hyperbolic_range_eV": 0.0, "absorption_of_a_small_sphere_in_water_um2_per_um3": {"400 to 700 nm": 9.8, "700 to 1350 nm": 1.4}, "mean_interband_ε2_from_800_to_2500_nm": 49}, "structure": {"cell": {"a": 6.615, "c": 4.13}, "sites": [["Mg", "4g", 0.1692, 0.6692, 0], ["Zn", "4h", 0.3675, 0.8675, 0.5], ["Al", "2b", 0, 0, 0.5]], "relaxed_in": "r²SCAN", "starting_structure": "a calculated one from the Alexandria database"}, "ground_state": {"method": "r²SCAN", "program": "dft", "energy_above_hull_meV_per_atom": 62, "magnetic_order": "none"}, "notes_on_the_results": {"notes": ["The free electrons' plasma energy is 7.71 eV (7.3 across c and 8.5 along c). The plasmon is given for light polarised along c, where the crystal conducts best. With the transitions between bands, the lowest plasmon lies at 2.04 eV, where that polarisation's ε₁ rises through zero and ε₂, with the free electrons' part, is 4.2. With such a loss a zero counts only if its width is under a fifth of its energy, and this one's width is 0.13 eV, which depends on the assumed damping. By axis, the lowest plasmons are: none under 8 eV (a zero at 0.97 eV is too damped) across c and 2.04 eV along c.", "Up to 8 eV, the mean ε₂ of the transitions between bands has a local peak of 82 at 1.1 eV. For light polarised along c, the ε₂ of the transitions between bands is already over 1 at 0.3 eV, the lowest energy that is looked at, so no onset is given. It is over 1 at the plasmon, so no clear window, in which it would stay under 1, opens there.", "At 633 nm, by axis, ε is −36 + 21i across c and −4.9 + 3.3i along c. Depending on the polarisation, it reflects 85% across c and 66% along c, a contrast of 19 points.", "Between 0.5 and 5 eV, a small sphere of it in water absorbs with its most prominent peak at 1.98 eV, where its cross-section for each volume is 23 μm² per μm³ and ε is −3.7 + 3.4i for the polarisation that absorbs most. By 5 eV that cross-section has risen further, to 98. The sphere's plasmon needs ε₁ near −3.5 and a small ε₂.", "From 2.05 eV to 2.34 eV, ε₁ is negative for one polarisation and positive for another, and that is the widest of several such stretches. But to count as hyperbolic it has to be larger in size than ε₂ in both, and no such range is 0.05 eV wide. Within that stretch it comes nearest at 2.16 eV, where ε is −30 + 16i across c and 8.2 + 10i along c."]}, "run_times": {"this_property": ["r²SCAN single point with independent-particle optics (10 atoms, 350 k-points, 175-point k-mesh for the optics, 104 bands, k·p interpolation between the k-points): 52 s on 4 vCPUs (AMD EPYC)."]}}